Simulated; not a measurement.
{"material": "amorphous As₃₂Ge₃₂Te₃₆", "family": "selector and phase-change alloys", "design": {"base": "Te", "second": "Ge", "second_percent": 32, "third": "As", "third_percent": 32, "fourth": null, "fourth_percent": 0}, "nominal_atomic_percent": {"As": 32.0, "Ge": 32.0, "Te": 36.0}, "method": "One cell of this glass, which learned potentials quenched from the melt and DFT then relaxed. One cell's values scatter about the glass's. The melts were cooled under a load, which was chosen to bring six trial glasses near their measured densities. So fast a quench leaves more disorder than a real glass has, and the composition may really crystallise or unmix. VASP then calculated the cells in r²SCAN+rVV10 at one k-point, without spin. A cell counts as relaxed if no force is over 0.15 eV/Å. A learned potential proposes how the ions follow a strain or a field, and directions in which it slides are pinned. That can leave one cell's modulus a fifth too high. The moduli are Voigt's averages, an upper bound. Neighbours are counted within 0.4 Å of the sum of their covalent radii but not across four-membered rings, and their means are over the atoms. The mean bond length averages each kind of bond's median. The formation energy is from the elements' crystals and molecules, whose runs had their own cutoff and k-meshes, with no correction. The electrons' responses are plain r²SCAN's. The spectrum is of independent electrons on a finer mesh, with the empty bands raised by HSE06's shift. Tauc's line is fitted where α is 100,000 to 400,000 per cm. The index is at 1550 nm, from that spectrum alone. The index leaves out the defects' absorption, below the Tauc gap or under 0.25 eV in r²SCAN. A nearly gapless cell's index can be a fifth from the others'.", "check_against_measurements": {"summary": "Against measurements on chalcogenide films and glasses, this method's mean error, and its root-mean-square error in a change, were: density 3% low and 4% (32 cases, and 1 with no value); Young's modulus 14% low and 20% (32 cases); index 7% high and 11% (18 cases); dielectric constant κ 4% high and 24% (8 cases, and 2 with no value); Tauc gap 22% low and 29% (27 cases). Over amorphous materials of all sorts, they were 1% high and 2% for 50 bond lengths, and 1% high and 13% for 53 coordination numbers. Between like materials the Tauc gap did no better than predicting no change. There were too few cases to judge dielectric constant κ. No formation energy or thermal conductivity was compared.", "properties": {"density": {"bar": "met", "least_change_taken_as_resolved": "10%"}, "Young's modulus": {"bar": "missed, with an error in a change of 20%, against a bar of 13% and 44% for predicting no change", "least_change_taken_as_resolved": "22%"}, "refractive index": {"bar": "missed, with an error in a change of 11%, against a bar of 3.5% and 22% for predicting no change", "least_change_taken_as_resolved": "13%"}, "mean bond length": {"bar": "missed, with an error in a change of 2.7% among films, against a bar of 2% and 22% for predicting no change", "least_change_taken_as_resolved": "4%"}, "mean coordination number": {"bar": "missed, with an error in a change of 13% (15% among films), against a bar of 10% and 69% for predicting no change", "least_change_taken_as_resolved": "17%"}}, "failed": {"Tauc gap, between like materials": "an error in a change of 29%, against a bar of 9% and 24% for predicting no change"}}, "atoms_in_the_cell": {"As": 32, "Ge": 32, "Te": 36}, "density_g_per_cm3": 5.326, "youngs_modulus_gpa": 32.929, "mean_coordination": 2.98, "mean_bond_length_angstrom": 2.588, "formation_energy_ev_per_atom": 0.079, "bulk_modulus_gpa": 23.001, "shear_modulus_gpa": 13.053, "failures": [], "structure_from_the_learned_potential": {"cubic_cell_side_angstrom": 14.282, "positions_angstrom": {"As": [[12.953, 12.489, 12.131], [14.037, 3.607, 3.919], [6.24, 13.773, 5.187], [14.178, 10.81, 4.833], [8.662, 1.837, 9.624], [3.388, 7.927, 1.036], [0.467, 2.479, 5.997], [8.387, 5.683, 6.996], [9.167, 9.312, 1.982], [0.092, 10.808, 13.254], [5.212, 12.418, 13.502], [6.773, 2.163, 2.479], [1.11, 7.428, 4.78], [8.129, 10.137, 6.116], [11.683, 10.599, 4.859], [10.955, 10.232, 8.642], [0.06, 8.925, 6.43], [3.371, 11.442, 0.503], [14.141, 4.521, 7.382], [9.08, 1.808, 13.48], [2.176, 5.193, 7.99], [11.856, 8.538, 6.267], [7.633, 0.918, 11.662], [6.478, 10.309, 13.306], [2.988, 6.681, 6.215], [14.123, 1.233, 9.295], [12.848, 13.772, 6.967], [0.635, 12.568, 6.443], [6.782, 4.401, 1.441], [12.228, 4.127, 10.973], [7.502, 12.2, 10.088], [3.994, 5.565, 0.339]], "Ge": [[8.918, 5.504, 2.245], [4.222, 12.257, 11.183], [14.143, 2.641, 11.325], [1.63, 6.956, 11.123], [4.497, 8.768, 13.253], [5.924, 11.323, 5.828], [4.242, 12.337, 2.617], [12.462, 13.476, 1.248], [4.8, 4.461, 5.532], [11.333, 11.103, 10.909], [9.571, 12.693, 11.294], [12.482, 0.229, 4.672], [11.884, 2.584, 4.481], [5.278, 8.663, 2.497], [7.355, 3.578, 13.507], [12.405, 6.544, 11.952], [8.444, 10.406, 8.622], [2.799, 3.088, 6.73], [13.774, 5.659, 5.188], [1.692, 4.764, 13.986], [7.258, 7.839, 6.282], [11.81, 4.653, 8.479], [10.377, 10.48, 0.179], [11.214, 11.96, 6.878], [1.294, 12.808, 0.061], [7.855, 14.064, 8.557], [10.431, 3.708, 12.653], [4.303, 2.111, 2.589], [6.965, 10.185, 1.435], [0.875, 2.758, 1.111], [5.733, 7.587, 8.179], [0.224, 13.303, 10.403]], "Te": [[6.845, 12.647, 2.464], [4.48, 11.492, 7.997], [5.384, 0.091, 7.723], [4.891, 6.415, 12.177], [8.489, 5.243, 11.847], [10.022, 6.607, 8.796], [3.185, 4.341, 3.263], [3.288, 8.59, 8.201], [12.805, 10.705, 1.197], [7.0, 2.851, 4.976], [2.82, 9.93, 11.596], [0.522, 11.287, 8.776], [9.095, 13.519, 6.316], [10.704, 2.817, 6.858], [2.227, 13.894, 12.002], [4.003, 10.204, 4.276], [13.594, 7.45, 9.73], [10.507, 9.054, 12.28], [8.363, 7.384, 0.381], [6.172, 5.004, 8.384], [11.536, 6.684, 4.425], [3.148, 1.498, 0.388], [2.05, 4.084, 11.435], [0.333, 7.03, 13.604], [3.669, 0.083, 4.354], [0.178, 14.028, 3.085], [7.221, 8.541, 10.07], [11.152, 4.663, 0.784], [9.392, 12.839, 13.917], [10.552, 2.14, 2.219], [10.512, 13.44, 3.229], [6.387, 6.8, 4.038], [10.825, 0.487, 10.24], [5.525, 2.432, 12.03], [2.435, 1.283, 8.733], [13.472, 1.641, 13.591]]}}, "structure_relaxed_by_dft": {"cubic_cell_side_angstrom": 14.268, "positions_angstrom": {"As": [[12.816, 12.363, 12.0], [14.004, 3.623, 3.686], [6.341, 13.716, 4.843], [14.153, 10.667, 4.758], [8.837, 1.964, 9.539], [3.352, 7.832, 1.101], [0.635, 2.244, 5.568], [8.494, 5.877, 7.021], [9.052, 9.474, 2.101], [14.132, 10.457, 12.931], [4.972, 12.267, 13.511], [6.898, 2.314, 2.529], [1.182, 7.242, 4.803], [7.959, 10.23, 6.122], [11.671, 10.453, 4.983], [10.73, 10.293, 8.616], [0.26, 8.847, 6.395], [3.135, 11.34, 0.626], [14.174, 4.067, 7.288], [8.988, 1.894, 13.433], [2.103, 4.944, 7.962], [12.044, 8.446, 6.497], [7.615, 1.097, 11.523], [6.377, 10.245, 13.452], [2.967, 6.557, 6.351], [14.046, 1.189, 9.224], [12.997, 13.713, 6.853], [0.732, 12.436, 6.314], [6.848, 4.553, 1.481], [12.222, 4.089, 10.975], [7.411, 12.425, 10.025], [4.046, 5.459, 0.463]], "Ge": [[9.075, 5.521, 2.234], [4.077, 12.071, 11.171], [14.111, 2.543, 11.366], [1.635, 6.824, 11.194], [4.508, 8.625, 13.318], [5.769, 11.428, 5.711], [3.566, 13.148, 2.332], [13.145, 13.252, 1.024], [4.96, 4.681, 5.477], [11.084, 11.085, 10.882], [9.44, 12.792, 11.34], [12.621, 0.147, 4.535], [11.93, 2.513, 4.426], [5.077, 8.719, 2.708], [7.316, 3.723, 13.499], [12.383, 6.456, 12.026], [8.233, 10.543, 8.607], [2.845, 2.913, 6.564], [13.786, 5.483, 5.252], [1.758, 4.512, 14.079], [7.118, 7.932, 6.4], [11.967, 4.984, 8.5], [10.234, 10.545, 0.197], [11.231, 12.0, 6.873], [1.056, 12.376, 14.047], [8.073, 14.157, 8.423], [10.386, 3.779, 12.617], [4.434, 2.243, 2.725], [6.755, 10.258, 1.619], [1.001, 2.432, 1.266], [5.586, 7.607, 8.298], [0.115, 13.183, 10.269]], "Te": [[6.419, 12.919, 2.256], [4.556, 12.037, 7.937], [5.59, 0.378, 7.718], [4.932, 6.358, 12.151], [8.464, 5.438, 11.889], [10.013, 6.846, 8.882], [3.194, 4.491, 3.178], [3.094, 8.36, 8.343], [12.767, 10.392, 1.023], [7.205, 3.038, 5.011], [2.826, 9.707, 11.595], [0.59, 11.178, 8.678], [9.245, 13.612, 6.119], [10.876, 2.888, 6.842], [2.085, 13.759, 11.969], [3.788, 10.215, 4.471], [13.594, 7.453, 9.813], [10.296, 9.06, 12.308], [8.435, 7.482, 0.499], [6.258, 5.018, 8.275], [11.569, 6.68, 4.627], [3.446, 1.091, 0.574], [2.077, 3.941, 11.486], [0.289, 6.735, 13.711], [3.792, 0.625, 4.742], [0.47, 13.815, 3.105], [6.993, 8.748, 10.135], [11.207, 4.654, 0.767], [9.36, 12.944, 13.954], [10.641, 1.975, 2.142], [10.682, 13.335, 3.106], [6.447, 6.855, 4.088], [10.859, 0.545, 10.373], [5.508, 2.593, 11.956], [2.352, 1.121, 8.594], [13.398, 1.65, 13.714]]}}, "run_times": ["melt and quench on a learned NEP in LAMMPS, and an anneal on PET-MAD-S 1.6, 6 runs (100 atoms): 727 to 826 s each on 4 vCPUs (Intel Xeon).", "r²SCAN+rVV10 relaxation in VASP, 6 runs (100 atoms): 860 to 2,085 s each on 16 vCPUs (AMD EPYC).", "r²SCAN response to a field in VASP, 4 runs (100 atoms): 1,887 to 5,105 s each on 16 vCPUs (AMD EPYC).", "r²SCAN+rVV10 force constants in VASP, 4 runs (100 atoms): 487 to 1,047 s each on 16 vCPUs (AMD EPYC).", "r²SCAN+rVV10 elastic constants in VASP, 6 runs (100 atoms): 668 to 1,158 s each on 16 vCPUs (AMD EPYC).", "HSE06 levels in VASP, 4 runs (100 atoms): 201 to 338 s each on 16 vCPUs (AMD EPYC).", "r²SCAN optical spectrum in VASP, 4 runs (100 atoms): 419 to 631 s each on 16 vCPUs (AMD EPYC)."]}